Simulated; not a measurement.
{"formula": "Sr2CoF6", "space_group": "P2_1/c", "property": "band gap", "method": {"name": "HSE06, without phonons or spin–orbit coupling", "program": "dft", "known_error": "In our tests on 44 magnetic insulators of 3d metals, HSE06 missed the measured gap, mostly an edge of absorption, by 0.7 eV on average, and was usually too wide."}, "notes": ["The least direct gap is taken within one spin.", "Excitations within a partly filled d shell can absorb light far below this gap.", "Coordinates of k are in the reciprocal axes of the conventional cell.", "The remaining notes are on the crystal's structure and ground state.", "r²SCAN+U can choose the wrong magnetic order, or give one to a crystal that really has none."], "caution": "The crystal's structure or ground state is in some doubt; see the notes after the results.", "values": {"band_gap_eV": 5.07, "gap_type": "indirect, but nearly direct", "valence_top_at": "Γ", "conduction_bottom_at": "zone-boundary point k = (0.5, 0, 0)", "least_direct_gap_eV": 5.08, "least_direct_gap_at": "zone-boundary point k = (0.5, 0, 0)", "sizes_of_the_largest_moments_within_atomic_spheres_μB": {"Co": 2.62}}, "structure": {"cell": {"a": 5.308, "b": 6.546, "c": 8.975, "beta": 121.91}, "sites": [["Sr", "4e", 0.2831, 0.1047, 0.7388], ["Co", "2a", 0, 0, 0], ["F", "4e", 0.1348, 0.0434, 0.251], ["F", "4e", 0.1964, 0.7148, 0.0627], ["F", "4e", 0.372, 0.1499, 0.0513]], "relaxed_in": "r²SCAN+U (U = 2.3 eV on Co)", "starting_structure": "a calculated one from the Alexandria database"}, "ground_state": {"method": "r²SCAN+U", "program": "dft", "energy_above_hull_meV_per_atom": 54, "band_gap_eV": 3.91, "magnetic_order": "ferromagnetic", "kind_of_order_is_decided_in_this_method": false}, "notes_on_the_results": {"notes": ["Both edges belong to the minority spin.", "The remaining notes are on the crystal's structure and ground state.", "The magnetic order is undecided, since the lowest states are too close to rank with confidence."]}, "run_times": {"this_property": ["HSE06 single point with band energies (18 atoms, 24 k-points, bands at 5 k-points, spin-polarised): 60 s on 16 vCPUs (AMD EPYC)."]}}